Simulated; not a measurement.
{"formula": "Sc2PtSn2", "space_group": "C2/m", "property": "Mössbauer parameters", "of": {"nucleus": "119Sn"}, "method": {"name": "r²SCAN", "program": "dft", "known_error": "In our tests its isomer shifts missed 27 measured ones by 0.12 mm/s on average, and its splittings were typically a quarter off, and too large for tin(II)."}, "notes": ["The parameters are for atoms at rest. Velocities are for the γ ray of 23.87 keV. The splitting has the sign of eQVzz, for the excited level's tabulated quadrupole moment Q of −132 mb (Stone, IAEA, INDC(NDS)-0833, 2021). A site's number counts its element's sites in the structure's order.", "The isomer shift is against CaSnO₃ or SnO₂, from the density at the nucleus by a straight line that is fitted to the measured shifts of 27 sites. How well it ranks similar crystals hasn't been tested.", "Spin–orbit coupling is left out, which can move the gradients at and beside Pt and Sn. In our tests it moved some heavy elements' by next to nothing, and Bi's in Bi₂Se₃ by over half."], "structure": {"cell": {"a": 10.471, "b": 4.291, "c": 10.64, "beta": 115.18}, "sites": [["Sc", "4i", -0.011, 0, 0.3187], ["Sc", "4i", 0.1768, 0, 0.1268], ["Pt", "4i", 0.2898, 0, 0.685], ["Sn", "4i", 0.3489, 0, 0.4525], ["Sn", "4i", 0.4492, 0, 0.1078]], "relaxed_in": "r²SCAN", "starting_structure": "a guess, made by putting other elements into a structure that a learned potential had relaxed, and scaling its cell"}, "values": {"sites": {"Sn1": {"isomer_shift_mm_per_s": 1.65, "quadrupole_splitting_mm_per_s": -1.18, "Vzz_1e21_V_per_m2": 14.3, "asymmetry": 0.02, "Vzz_axis": "at 76° to its shortest bond (to Pt)"}, "Sn2": {"isomer_shift_mm_per_s": 1.82, "quadrupole_splitting_mm_per_s": -0.94, "Vzz_1e21_V_per_m2": 11.0, "asymmetry": 0.44, "Vzz_axis": "along c"}}, "mean_isomer_shift_mm_per_s": 1.73}, "ground_state": {"method": "r²SCAN", "program": "dft", "energy_above_hull_meV_per_atom": 88, "magnetic_order": "none"}, "notes_on_the_results": {"notes": ["By Löwdin's projections, Sn1's valence shell holds 1.41 s and 3.09 p electrons, of which the p orbital along the axis of Vzz holds 0.89 electrons, and the two across it 1.10 each on average; Sn2's valence shell holds 1.43 s and 3.26 p electrons, of which the p orbital along the axis of Vzz holds 0.95 electrons, and the two across it 1.16 each on average. These counts move charge from anions to cations, so they compare only between sites with like neighbours, and to about 0.03 electron. In our tests such counts followed large changes of a gradient, but not always those of about 10%. In a few test crystals an s electron was worth about +3.6 mm/s of shift, and a p electron −0.4."]}, "run_times": {"this_property": ["r²SCAN single point with electric field gradients, 2 runs (10 atoms): 26 s (960 k-points) and 39 s (1,920 k-points) on 16 vCPUs (AMD EPYC).", "r²SCAN single point (10 atoms, 480 k-points): 16 s on 16 vCPUs (AMD EPYC).", "Together these used 22 vCPU-minutes."]}}